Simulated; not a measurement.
{"formula": "ZnSiP2", "space_group": "I-42d", "property": "the elastic constants, and the bulk, shear and Young's moduli", "method": {"name": "small strains, starting from the crystal as relaxed in r²SCAN+D4", "program": "our DFT code", "run_in": "r²SCAN+D4", "as_run": ["Our DFT code strained the relaxed crystal, in r²SCAN+D4."], "in_general": "The cell is strained slightly along each independent direction, its atoms are relaxed, and the elastic constants are read from the stresses, in the ground state's own method and magnetic order. The moduli are Hill's means for a dense polycrystal at 0 K. They say how a perfect crystal gives at first, and nothing of when it yields or breaks. Our DFT code, VASP or ABINIT gives the forces and stresses, and our own scripts fit the constants to them. Outside our DFT code they also relax the atoms, and they correct VASP's stress for its cutoff."}, "notes": ["Our DFT code strained the relaxed crystal, in r²SCAN+D4."], "structure": {"cell": {"a": 5.357, "c": 10.433}, "sites": [["Zn", "4a", 0, 0, 0], ["Si", "4b", 0, 0, 0.5], ["P", "8d", 0.2665, 0.25, 0.125]], "relaxed_in": "r²SCAN+D4", "starting_structure": "a calculated one from the Open Quantum Materials Database"}, "values": {"bulk_modulus_in_GPa": 96, "shear_modulus_in_GPa": 60, "Young's_modulus_in_GPa": 150}, "notes_on_the_results": {"notes": ["Elastic constants in GPa (atoms relaxed under strains of about 1%, x along a and y in the plane of a and b): C₁₁ = 152, C₁₂ = 64.9, C₁₃ = 70.4, C₃₃ = 151, C₄₄ = 78.5, C₆₆ = 76.3.", "A polycrystal, by Hill's mean: bulk modulus 96.3 GPa, shear modulus 60.5 GPa, Young's modulus 150 GPa, Poisson's ratio 0.24.", "A scan of these strained cells with the program dftd4 found no sharp step in D4."]}, "run_times": {"this_calculation": ["Our DFT code, r²SCAN+D4 relaxation in a fixed cell for the elastic constants, 2 runs (8 atoms, 147 k-points, 5 steps): 15 to 16 s each on 16 vCPUs.", "Our DFT code, r²SCAN+D4 relaxation in a fixed cell for the elastic constants, 3 runs (8 atoms, 147 k-points): from 17 s (2 steps) to 26 s (5 steps) on 4 vCPUs, summing to 64 s.", "dftd4, D4 dispersion coefficients under strain (8 atoms): 2 s on 4 vCPUs (Intel Xeon).", "Together these used 13 vCPU-minutes."]}}